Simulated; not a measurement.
{"formula": "SrLaInO4", "space_group": "Pca2_1", "property": "orbital make-up of the electronic states", "method": {"name": "r²SCAN, with Löwdin's projections of the states", "program": "our DFT code", "known_error": "In our tests on 61 crystals, our DFT code and VASP agreed within 0.05 eV on a centre and 1 point on a share nine times in ten, but another choice of orbitals often changes a share by 10 to 60% of itself, and typically moves a centre by 0.1 eV, or by 0.3 for an early metal's d and 0.7 for a metal's p."}, "notes": ["Our DFT code projects the states on free atoms' orbitals, made orthogonal by Löwdin's method, and our own script averages over energy, so counts and shares are approximate.", "A shell's centre is the mean energy of the middle 80% of its filled states, over all its element's atoms, and its marks are the means around their 10% and 90% points. Its count includes its share of the bonds, so a formally empty shell has one too.", "What a shell has below the lowest energy that is counted, as in the 2s bands of N, O and F, is left out, so its count can be short.", "Energies are from the valence-band top, and states are counted down to −12 eV, or −17 for In 5s. A shell may have gaps between its marks, so its centre is a mean and needn't be a level. Weight in a distant band can pull a mark far out, and the centre too.", "The shares of the highest filled and the lowest empty state are means over any states that are degenerate with them. Those within 0.3 eV can differ, since a flatter band nearby can outweigh that state.", "The empty d shell of Sr is projected on for the shares, and not for the counts.", "The d shells of Sr and La are wide enough to take in part of the neighbours' states, so their weight in the filled states can be too high.", "The f shell of La is empty in the free atom, so its count is mixed in from other states, and its weight in the filled states depends much on the projection.", "r²SCAN puts the empty f levels of La too low, so their share of the lowest empty states can be too high.", "These states are calculated without spin–orbit coupling, which would split In 5p.", "The remaining notes are on the crystal's structure and ground state.", "The gap in r²SCAN is typically 20 to 30% too narrow, by our tests."], "caution": "Some of these results are doubtful; see the notes after them.", "values": {"filled_shells": {"La 5d": {"electrons_per_atom": 1.2, "centre_eV": -1.97, "lower_mark_eV": -3.6, "upper_mark_eV": -0.9}, "La 4f": {"electrons_per_atom": 0.2, "centre_eV": -1.21, "lower_mark_eV": -2.8, "upper_mark_eV": -0.4}, "In 5s": {"electrons_per_atom": 0.5, "centre_eV": -4.71, "lower_mark_eV": -6.1, "upper_mark_eV": -2.8}, "In 5p": {"electrons_per_atom": 0.7, "centre_eV": -2.64, "lower_mark_eV": -3.9, "upper_mark_eV": -1.4}, "O 2p": {"electrons_per_atom": 5.0, "centre_eV": -1.41, "lower_mark_eV": -3.2, "upper_mark_eV": -0.4}}, "shares_within_0.3_eV_of_the_valence_band_top_percent": {"O 2p": 92, "Sr 4d": 1, "La 4f": 1, "La 5d": 1, "the rest": 5}, "shares_within_0.3_eV_of_the_conduction_band_bottom_percent": {"In 5s": 20, "O 2p": 12, "La 4f": 3, "La 5d": 2, "Sr 4d": 1, "In 5p": 1, "the rest": 62}, "shares_of_the_highest_filled_state_percent": {"O 2p": 92, "La 5d": 1, "the rest": 7}, "shares_of_the_lowest_empty_state_percent": {"In 5s": 18, "O 2p": 10, "La 4f": 2, "La 5d": 1, "the rest": 69}}, "structure": {"cell": {"a": 12.557, "b": 5.945, "c": 5.86}, "sites": [["Sr", "4a", 0.1477, 0.2067, 0], ["La", "4a", 0.146, 0.6932, 0.4808], ["In", "4a", 0.0005, 0.2461, 0.4895], ["O", "4a", 0.0281, 0.46, 0.7804], ["O", "4a", 0.0324, 0.9511, 0.69], ["O", "4a", 0.1696, 0.3008, 0.4138], ["O", "4a", 0.1744, 0.7756, 0.0823]], "relaxed_in": "r²SCAN", "starting_structure": "a calculated one from the Materials Project"}, "ground_state": {"method": "r²SCAN", "program": "our DFT code", "energy_above_hull_meV_per_atom": 35, "magnetic_order": "none"}, "notes_on_the_results": {"notes": ["The rest of the states lies in shells that aren't named, such as most elements' outer s, or in no orbital, as between the atoms. At the conduction-band bottom it is so large that the named shells are a poor description. Most metals' empty p shells aren't projected on, so their neighbours' counts and shares take in part of that weight."]}, "run_times": {"this_property": ["Our DFT code, r²SCAN single point with density of states, 2 runs (28 atoms, 75 k-points, 500-point k-mesh for the density of states): 2.1 to 2.2 min each on 16 vCPUs (AMD EPYC).", "Of these, the runs added for the analysis of the shells (methods run: r²SCAN) used 36 vCPU-minutes.", "Of these, the runs added for the analysis of the band edges (methods run: r²SCAN) used 33 vCPU-minutes.", "A calculation may also rest on runs that weren't added for it."]}}